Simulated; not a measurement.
{"formula": "Zr3WN6", "space_group": "Cmc2_1", "property": "refractive index and optical absorption", "method": {"name": "r²SCAN by independent particles, moved to HSE06's gap, without excitons, local fields, phonons or spin–orbit coupling", "program": "dft", "known_error": "In our tests on 54 crystals with direct gaps over 1.2 eV, it missed the refractive index measured below the gap by 3% on average, while Abbe numbers were about a quarter too high, and absorption near the edge was often only half the measured."}, "notes": ["If p, d or f levels of W form a band edge, spin–orbit coupling mixes them, which can brighten a weak or forbidden transition, though not one that parity forbids, and can shrink the spread between polarisations.", "The onsets share the error of HSE06's gap. In our tests on 150 semiconductors to which it gave 1 to 4 eV, HSE06 missed the measured gap by 0.3 eV on average, and was up to about 1 eV too narrow in ionic ones.", "The remaining notes are on the crystal's structure and ground state.", "The gap in r²SCAN is typically 20 to 30% too narrow, by our tests."], "structure": {"cell": {"a": 8.592, "b": 10.934, "c": 5.321}, "sites": [["Zr", "4a", 0, 0.0951, 0], ["Zr", "8b", 0.1953, 0.4041, 0.0538], ["W", "4a", 0, 0.299, 0.5816], ["N", "4a", 0, 0.2875, 0.2274], ["N", "4a", 0, 0.4568, 0.7186], ["N", "8b", 0.1616, 0.019, 0.2777], ["N", "8b", 0.1631, 0.2299, 0.7531]], "relaxed_in": "r²SCAN", "starting_structure": "a calculated one from the Alexandria database"}, "values": {"refractive_index_at_long_wavelengths": 2.86, "electronic_permittivity": 8.2, "refractive_index_at_589_nm": 3.07, "refractive_index_at_589_nm_by_polarisation": {"along a": 3.08, "along b": 2.96, "along c": 3.16}, "birefringence_at_long_wavelengths": 0.156, "birefringence_at_589_nm": 0.203, "abbe_number": 11, "onset_of_direct_absorption_at_1_per_μm_eV": 2.95, "onset_above_band_gap_eV": 0.35, "onset_of_direct_absorption_at_10_per_μm_eV": 3.19, "direct_absorption_at_589_nm_per_μm": 0, "efficiency_of_an_ideal_solar_cell_0.5_μm_thick_by_direct_absorption_percent": 4.5}, "ground_state": {"method": "r²SCAN", "program": "dft", "energy_above_hull_meV_per_atom": 0, "magnetic_order": "none"}, "notes_on_the_results": {"notes": ["Every transition is moved up by 0.66 eV, which makes the least direct gap 2.94 eV, as in HSE06. The band gap in HSE06 is 2.60 eV, and without phonons nothing is absorbed between the two.", "The transition across r²SCAN's least direct gap, at Γ, is weak: its Kane energy 2|p|²/m is 0.13 eV, as a mean over polarisations (0.00 along a, 0.00 along b and 0.40 along c). The first transition at that point whose mean Kane energy is 1 eV or more lies 1.21 eV higher.", "Some polarisation reaches 1 per μm at 2.94 eV, and at 3.07 eV all of them do, a spread of 0.13 eV. By axis, it is first reached at 2.94 eV along a, 3.07 eV along b and 2.95 eV along c.", "Up to 10 eV, the mean ε₂, smoothed, has a peak of 10 at 5.7 eV.", "Sunlight (AM1.5G) offers 5.1 mA/cm² above the band gap of 2.60 eV, of which a film 500 nm thick on a mirror, with no reflection at its front, absorbs 2.2 by direct transitions. With only the radiative loss of a perfect absorber with that gap, a film's efficiency would be 4.5%. With so indirect a gap a real film also absorbs with a phonon's help, as silicon does, and could be far more efficient."]}, "run_times": {"this_property": ["HSE06 single point with band energies (20 atoms, 54 k-points, bands at 3 k-points): 52 s on 16 vCPUs (AMD EPYC).", "r²SCAN single point with independent-particle optics, 2 runs (20 atoms, 72 k-points): 31 s (1 k-point for the optics, 68 empty bands) and 4.1 min (96 empty bands) on 4 vCPUs (AMD EPYC).", "Together these used 32 vCPU-minutes."]}}